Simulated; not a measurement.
{"property": "formation energy and charge levels of a defect in a 2D semiconductor or insulator", "host": "monolayer WSe₂ (2H) under 2% biaxial compression", "formula": "WSe2", "defect": "an adatom of Sb", "symbol": "Sb_ad", "series": ["Adatoms on monolayer WSe₂ under 2% biaxial compression, with what is put in changing", "Sb_ad in monolayer WSe₂, with the biaxial strain changing"], "method": "Plane-wave PAW DFT in our DFT code, on a free-standing monolayer that repeats only in its plane, with no symmetry and no vibrations. r²SCAN+rVV10 made 111 rough relaxations in a cell of 48 sites at one k-point, from different sites, remade bonds, random moves and net spins, and from the lowest neutral shapes among 120 relaxations in a learned potential. The search had no starts from the learned potential PET-MAD. In 3,051 other cases its starts gave a neutral form over 0.1 eV (4% of a typical gap) below the other first starts' in 1.0%, and such a form of another defect in 2.4%. That test covered only neutral states. r²SCAN+rVV10 relaxed the lowest few at each charge in the main cell of 108 sites at Γ, and HSE06, which has no dispersion here, relaxed the lowest few of those, and each charge's shape at the next. r²SCAN+rVV10 also tried HSE06's lowest. rev-vdW-DF2 relaxed only r²SCAN+rVV10's lowest, or failing that HSE06's. Each of these three functionals has its own lattice, which is strained and held. Forces were brought under 0.025 eV/Å. The charges from −2 to +2 were tried. The screened hybrid is a single point on HSE06's structure. It is r²SCAN with a share of exact exchange that follows the sheet's calculated screening, from 7% at short range to 100% at long range. Spin–orbit coupling is only in the values that name it, which are single points with any moment along the normal. Each listed charge's lowest state in the main cell was tested by our DFT code's search for lower electronic states. A charged cell is corrected to a lone defect by our own form of the dielectric-slab correction (after Komsa and others, Phys. Rev. X 4, 031044), with r²SCAN+rVV10's static polarisabilities and the far atoms' potentials.", "lab_check_and_known_error": "This kind missed its lab check for levels, sites and ionisation energies, and passed it for the type of doping. The levels were measured by tunnelling in Mo and W dichalcogenides on substrates, while these sheets are free, and are themselves uncertain by 0.1 to 0.35 eV. With spin–orbit shifts added, HSE06's one-electron levels missed 21 measured depths by 0.30 eV on average (14% of the gap, against a mark of 10%), mostly by being shallower, and ordered 87% of clearly different pairs rightly. Its charge transition levels missed 12 by 0.29 eV (15%), the screened hybrid's by 0.27 (14%), and both ordered only 55% rightly. HSE06 had the measured type of doping in 24 of 26 cases, and the site, shape or spin in 10 of 14, some of them measured on thicker crystals, and two hosts' ionisation energies missed by 3% on average. Before doubtful measurements were set aside those were 25 of 29, 10 of 15 and, for three hosts, 6%. No formation energy was checked against a measurement. In r²SCAN+rVV10, and mostly in Mo and W dichalcogenides, a cell about twice as large moved formation energies and levels by 0.02 eV on average (under 1% of the mean energy or gap), though a shallow carrier's can move by 0.2. In that functional VASP repeated 49 formation energies to 0.02 eV on average (0.7% of their mean size), and 99 levels to under 0.01 eV (0.3% of the gap). In 59 cases from across this kind, a search with three times the starts found an HSE06 state that was over 0.1 eV lower (4% of a typical gap) at 10 of 195 charges, by up to 0.85 eV, though at none in a Mo or W dichalcogenide.", "definitions": "A defect counts as named while its guests stay near their sites and no other atom leaves its own by most of a bond. Other defects of the same atoms, such as swaps, weren't searched in full. Charge transition levels are thermodynamic, between the lowest shapes and spins found at each charge, and include the weakly screened energy of charging a sheet in vacuum. Of the band gaps, only the screened hybrid's and G₀W₀'s have that energy too, so a level just beyond another method's edge (a negative depth) can be inside a free sheet's gap. The screened hybrid's depths can be a few tenths of an eV too large, as its gap is mostly wider than G₀W₀'s and lacks spin–orbit coupling. A substrate or a dielectric would narrow the gap, and make donors and acceptors shallower. A carrier spreads over the cell if its mean weight on the outer half of the atoms is over 60% of that on all. A charge that is only such a carrier isn't counted, and a method that doesn't hold a charge has no value for its levels. A defect that is positive at mid-gap acts as a donor, and one that is negative as an acceptor, while a neutral one may still be a deep trap. There two charges are given where a level lies within 0.1 eV, and a neutral defect's spread carrier counts as given up. The screening length is 2π times the in-plane polarisability. One-electron levels are Kohn–Sham eigenvalues above that method's valence band, aligned by the far atoms with no charge correction. They're among the ten bands on either side of the last filled one, less those that spread over the cell. Without spin or spin–orbit coupling each holds two electrons. HSE06's solid reservoirs have r²SCAN+rVV10's cells, which are scaled to its own minimum unless they hold layers, chains or molecules. In a limit that is rich in one of the host's elements, the monolayer sets the other's, and no further compound is considered. A method in which the monolayer is unstable against its elements has no such limits. Heights count from the bent sheet, and nearest atoms are in Å from the defect's middle, with z along the normal. Moments are Hirshfeld's. A small v is a vacancy.", "notes": ["Sb_ad(0) is counted, in r²SCAN+rVV10 and the runs that start from it, with another shape. There: One Sb lies 3.17 Å beyond the sheet's outer plane of atoms, in a hollow, with 3 Se at 3.69 Å. No covalent bond's length joins the Sb to the sheet.", "At the charge +2, HSE06 didn't hold a further hole at the defect.", "At the charge -2, r²SCAN+rVV10 didn't hold a further electron at the defect.", "In HSE06 the charge +1 is stable over less than 0.15 eV, which is within the method's error."], "host_values": {"lattice_constants_Å": {"HSE06": [3.221], "r²SCAN+rVV10": [3.233], "rev-vdW-DF2": [3.238]}, "bonds_in_HSE06_Å": {"W–Se": [2.51]}, "band_gap_eV": {"HSE06": 2.15, "screened hybrid": 2.67, "r²SCAN+rVV10": 1.77, "rev-vdW-DF2": 1.55, "r²SCAN+rVV10 with spin–orbit coupling": 1.42}, "valence_band_from_the_vacuum_eV": {"HSE06": -5.4, "screened hybrid": -5.7, "r²SCAN+rVV10": -5.26, "rev-vdW-DF2": -5.24, "r²SCAN+rVV10 with spin–orbit coupling": -5.03}, "static_screening_length_in_r²SCAN+rVV10_Å": 43.5, "formation_energy_eV_per_formula_unit": {"HSE06": -1.9, "r²SCAN+rVV10": -1.58, "rev-vdW-DF2": -1.44}}, "formation_energy_when_neutral_eV": {"caution": "Some of these results are doubtful; see the notes after them.", "from solid Sb (R-3m)": {"HSE06": 2.46, "r²SCAN+rVV10": 2.54, "rev-vdW-DF2": 2.62}, "notes_on_the_results": {"caution": ["At the charge 0, r²SCAN+rVV10 has another shape or spin than HSE06, and rev-vdW-DF2 starts from that."]}}, "energy_released_as_the_free_neutral_atom_joins_the_sheet_eV": {"HSE06": 0.04, "r²SCAN+rVV10": 0.25, "rev-vdW-DF2": 0.3}, "charge_with_the_Fermi_level_at_mid_gap": {"HSE06": "0", "screened hybrid": "0", "r²SCAN+rVV10": "0", "rev-vdW-DF2": "0"}, "charges_stable_within_the_gap": {"HSE06": [1, 0], "screened hybrid": [1, 0, -1]}, "charge_transition_levels": [{"transition": "(+1/0)", "caution": "Some of these results are doubtful; see the notes after them.", "from_the_vacuum_eV": {"HSE06": -5.32, "screened hybrid": -5.32, "r²SCAN+rVV10": -5.24, "rev-vdW-DF2": -5.21, "r²SCAN+rVV10 with spin–orbit coupling": -5.26}, "above_the_valence_band_eV": {"HSE06": 0.08, "screened hybrid": 0.38, "r²SCAN+rVV10": 0.02, "rev-vdW-DF2": 0.03, "r²SCAN+rVV10 with spin–orbit coupling": -0.24}, "below_the_conduction_band_eV": {"HSE06": 2.07, "screened hybrid": 2.29, "r²SCAN+rVV10": 1.74, "rev-vdW-DF2": 1.52, "r²SCAN+rVV10 with spin–orbit coupling": 1.66}, "notes_on_the_results": {"caution": ["At the charge 0, r²SCAN+rVV10 has another shape or spin than HSE06, and rev-vdW-DF2 starts from that."]}}, {"transition": "(0/-1)", "caution": "Some of these results are doubtful; see the notes after them.", "from_the_vacuum_eV": {"HSE06": -3.19, "screened hybrid": -3.28, "r²SCAN+rVV10": -3.46, "rev-vdW-DF2": -3.88, "r²SCAN+rVV10 with spin–orbit coupling": -3.5}, "above_the_valence_band_eV": {"HSE06": 2.22, "screened hybrid": 2.42, "r²SCAN+rVV10": 1.8, "rev-vdW-DF2": 1.36, "r²SCAN+rVV10 with spin–orbit coupling": 1.52}, "below_the_conduction_band_eV": {"HSE06": -0.06, "screened hybrid": 0.25, "r²SCAN+rVV10": -0.03, "rev-vdW-DF2": 0.19, "r²SCAN+rVV10 with spin–orbit coupling": -0.1}, "notes_on_the_results": {"caution": ["At the charge 0, r²SCAN+rVV10 has another shape or spin than HSE06, and rev-vdW-DF2 starts from that."]}}], "agreement_of_the_methods": "HSE06, r²SCAN+rVV10 and rev-vdW-DF2 agree on the sign of the formation energy from the elements, and span 0.16 eV, or 6% of the largest. HSE06, screened hybrid, r²SCAN+rVV10 and rev-vdW-DF2 agree on its charge at mid-gap. From the vacuum, the 4 functionals' (+1/0) levels span 0.11 eV, or 5% of HSE06's gap. From the vacuum, the 4 functionals' (0/-1) levels span 0.69 eV, or 32% of HSE06's gap.", "states": [{"charge": 1, "method": "HSE06", "net_spin_μB": 2, "structure": "One Sb lies 2.52 Å beyond the sheet's outer plane of atoms, in line with a site of Se along the normal, with 1 Se at 2.60 Å.", "largest_moments_μB": ["Sb 1.73"], "Bader_charges_e": ["Sb +0.54"], "one_electron_levels_in_the_gap_eV": {"HSE06": ["1.33: up, empty, 43% on Sb, 31% on Se, 26% on W", "0.84 (×2): down, empty, 72% on Sb, 16% on Se, 12% on W", "1.70: down, empty, 35% on Se, 34% on Sb, 32% on W"], "r²SCAN+rVV10 with spin–orbit coupling": ["0.11: empty", "0.49: empty", "0.86: empty", "1.15: empty"]}, "charge_correction_eV": 0.92, "nearest_atoms": ["Sb 0.00 0.00 4.22", "Se 0.01 0.01 1.62", "Se -1.61 -2.80 1.70", "Se -3.24 0.01 1.70", "Se 1.63 -2.80 1.70", "Se -1.61 2.82 1.70", "Se 3.25 0.01 1.70", "Se 1.63 2.82 1.70"]}, {"charge": 0, "method": "HSE06", "net_spin_μB": 3, "structure": "One Sb lies 3.62 Å beyond the sheet's outer plane of atoms, in a hollow, with 3 Se at 4.07 Å. No covalent bond's length joins the Sb to the sheet.", "largest_moments_μB": ["Sb 2.84"], "Bader_charges_e": ["Sb +0.02"], "one_electron_levels_in_the_gap_eV": {"HSE06": ["2.03: down, empty, 38% on Se, 34% on W, 28% on Sb"], "r²SCAN+rVV10 with spin–orbit coupling": []}, "nearest_atoms": ["Sb 0.00 0.00 5.31", "Se 1.61 0.93 1.69", "Se 0.00 -1.86 1.69", "Se -1.61 0.93 1.69", "Se -3.22 -1.86 1.69", "Se 0.00 3.72 1.69", "Se 3.22 -1.86 1.69"], "next_states_found": [{"higher_by_eV": {"HSE06": 0.32}, "net_spin_μB": 1, "structure": "One Sb lies 2.51 Å beyond the sheet's outer plane of atoms, in line with a site of Se along the normal, with 1 Se at 2.56 Å."}]}, {"charge": -1, "method": "HSE06", "net_spin_μB": 0, "structure": "One Sb lies 2.45 Å beyond the sheet's outer plane of atoms, in line with a site of Se along the normal, with 1 Se at 2.47 Å.", "Bader_charges_e": ["Sb -0.18"], "one_electron_levels_in_the_gap_eV": {"HSE06": ["1.22 (×2): filled, 62% on Sb, 21% on Se, 17% on W"], "r²SCAN+rVV10 with spin–orbit coupling": ["0.68 (×2): filled", "0.93 (×2): filled"]}, "charge_correction_eV": 0.91, "nearest_atoms": ["Sb 0.00 0.00 4.13", "Se 0.01 0.01 1.65", "Se -1.59 -2.77 1.69", "Se -3.19 0.01 1.69", "Se 1.60 -2.77 1.69", "Se -1.60 2.78 1.69", "Se 3.21 0.01 1.69", "Se 1.62 2.78 1.69"], "next_states_found": [{"higher_by_eV": {"HSE06": 0.08}, "net_spin_μB": 2, "structure": "One Sb lies 2.92 Å beyond the sheet's outer plane of atoms, in a hollow, with 3 Se at 3.43 Å."}]}], "lowest_neutral_shapes_of_the_search": [{"method": "r²SCAN+rVV10, roughly, in the small cell", "above_the_lowest_eV": 0.0, "net_spin_μB": 3, "structure": "One Sb lies 3.18 Å beyond the sheet's outer plane of atoms, in a hollow, with 3 Se at 3.67 and 3.71 (×2) Å. No covalent bond's length joins the Sb to the sheet."}, {"method": "r²SCAN+rVV10, roughly, in the small cell", "above_the_lowest_eV": 0.19, "net_spin_μB": 1, "structure": "One Sb lies 2.50 Å beyond the sheet's outer plane of atoms, in line with a site of Se along the normal, with 1 Se at 2.55 Å."}, {"method": "r²SCAN+rVV10, roughly, in the small cell", "above_the_lowest_eV": 0.43, "net_spin_μB": 1, "structure": "One Sb lies 2.85 Å beyond the sheet's outer plane of atoms, in a hollow, with 3 Se at 3.39, 3.41 and 3.43 Å."}], "run_times": ["r²SCAN+rVV10 single point in our DFT code (48 atoms): 22 s on 4 vCPUs (AMD EPYC).", "r²SCAN+rVV10 rough relaxations of the search, up to eight in turn, in our DFT code, 21 runs (49 atoms): 105 to 7,113 s each on 4 vCPUs (AMD EPYC 9755, AMD EPYC 9845).", "relaxations with a learned potential, and not DFT (49 atoms): 2 s on one shared H100.", "r²SCAN+rVV10 single point in our DFT code, 5 runs (108 to 109 atoms): 82 to 185 s each on 16 vCPUs (AMD EPYC 9755, Intel Xeon, Intel Xeon 6975P-C).", "r²SCAN+rVV10 relaxation in our DFT code, 10 runs (109 atoms): 120 to 331 s each on 16 vCPUs (AMD EPYC 9755, Intel Xeon 6975P-C).", "HSE06 single point in our DFT code (108 atoms): 206 s on 16 vCPUs (Intel Xeon).", "HSE06 relaxation in our DFT code, 9 runs (109 atoms): 19 to 35 s each on one H100.", "HSE06 search for a lower electronic state in our DFT code, 4 runs (109 atoms): 34 to 83 s each on one H100.", "r²SCAN+rVV10 search for a lower electronic state in our DFT code, 3 runs (109 atoms): 417 to 693 s each on 16 vCPUs (AMD EPYC 9755).", "screened hybrid single point in our DFT code (108 atoms): 26 s on one H100.", "screened hybrid single point with a search for a lower electronic state in our DFT code, 3 runs (109 atoms): 47 to 89 s each on one H100.", "rev-vdW-DF2 single point in our DFT code (108 atoms): 39 s on 16 vCPUs (Intel Xeon).", "rev-vdW-DF2 relaxation with a search for a lower electronic state in our DFT code, 3 runs (109 atoms): 92 to 321 s each on 16 vCPUs (AMD EPYC 9755).", "r²SCAN+rVV10 spin–orbit single point in our DFT code (108 atoms): 21 s on one H100.", "r²SCAN+rVV10 spin–orbit single point with a search for a lower electronic state in our DFT code, 3 runs (109 atoms): 20 to 43 s each on one H100."]}